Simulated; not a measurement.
{"formula": "Rb3Au3Bi2", "space_group": "R-3m", "property": "effective masses", "method": {"name": "r²SCAN+rVV10 without spin–orbit coupling or phonons, as the bare bands' conductivity masses, averaged over each edge's carriers at 300 K", "program": "The DFT code and BoltzTraP2 26.3.1", "known_error": "Without spin–orbit coupling, masses in compounds of Tl, Pb, Bi, Po or At can be far off, and in our tests on two lead chalcogenides were about four times the measured ones or more."}, "notes": ["A carrier's mass is the harmonic mean over directions.", "The distance to the next band is the least at one k-point, among the states within 0.1 eV of the edge.", "Spin–orbit coupling on its heavy atoms can change the masses markedly.", "Coordinates of k are in the reciprocal axes of the conventional cell.", "The remaining notes are on the crystal's structure and ground state.", "Without spin–orbit coupling, the gap in r²SCAN+rVV10 of a compound of Pb, Bi or Po can be far wider than the real one, as it is in PbTe and Bi₂Te₃.", "With spin–orbit coupling a gap in r²SCAN+rVV10 is usually too narrow, so it needn't be nearer the real one than the gap without."], "values": {"electron_mass_mₑ": 0.28, "electron_masses_by_direction_mₑ": {"in the ab plane": 0.2, "along c": 1.4}, "electron_density_of_states_mass_mₑ": 0.37, "effective_density_of_conduction_states_at_300_K_per_cm3": 5.6e+18, "conduction_bottom_at": "zone-boundary point k = (0, 0, 1.5)", "distance_to_the_next_conduction_band_eV": 0.75, "hole_mass_mₑ": 0.49, "hole_masses_by_direction_mₑ": {"in the ab plane": 0.66, "along c": 0.32}, "hole_density_of_states_mass_mₑ": 2.7, "effective_density_of_valence_states_at_300_K_per_cm3": 1.1e+20, "valence_top_at": "near k = (0.18, 0.41, 1)", "distance_to_the_next_valence_band_eV": 0.14}, "structure": {"cell": {"a": 6.427, "c": 22.165}, "sites": [["Rb", "3a", 0, 0, 0], ["Rb", "6c", 0, 0, 0.4219], ["Au", "9d", 0.5, 0, 0.5], ["Bi", "6c", 0, 0, 0.2586]], "relaxed_in": "r²SCAN+rVV10", "starting_structure": "a calculated one, made by putting other elements into a structure from the Materials Project or the Crystallography Open Database and relaxing it with the learned potential PET-OMat"}, "ground_state": {"method": "r²SCAN+rVV10", "program": "dft", "energy_above_hull_meV_per_atom": 0, "magnetic_order": "none"}, "run_times": {"this_property": ["r²SCAN+rVV10 single point with band energies, 2 runs (8 atoms, 36 k-points): 7 s (bands at 1 k-point) and 10 s (bands at 32 k-points) on 4 vCPUs (AMD EPYC).", "r²SCAN+rVV10 single point with band energies, 5 runs (8 atoms, 36 k-points): from 11 s (bands at 263 k-points) to 15 s (bands at 320 k-points) on 16 vCPUs, summing to 66 s.", "BoltzTraP2, band interpolation and Boltzmann transport (8 atoms, 4 bands, 699 irreducible k-points): 15 s on 4 vCPUs (Intel Xeon).", "Together these used 20 vCPU-minutes."]}}